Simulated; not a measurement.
{"formula": "Y3AlSi2", "space_group": "Pnma", "property": "orbital make-up of the electronic states", "method": {"name": "r²SCAN, with Löwdin's projections of the states", "program": "our DFT code", "known_error": "In our tests on 61 crystals, our DFT code and VASP agreed within 0.05 eV on a centre and 1 point on a share nine times in ten, but another choice of orbitals often changes a share by 10 to 60% of itself, and typically moves a centre by 0.1 eV, or by 0.3 for an early metal's d and 0.7 for a metal's p."}, "notes": ["Our DFT code projects the states on free atoms' orbitals, made orthogonal by Löwdin's method, and our own script averages over energy, so counts and shares are approximate.", "A shell's centre is the mean energy of the middle 80% of its filled states, over all its element's atoms, and its marks are the means around their 10% and 90% points. Its count includes its share of the bonds, so a formally empty shell has one too.", "Energies are from the Fermi level, and states are counted down to −17 eV. A shell may have gaps between its marks, so its centre is a mean and needn't be a level. Weight in a distant band can pull a mark far out, and the centre too.", "Densities of states are of both spins, and are converged to about 5%, except beside narrow peaks and in dips. Those at the Fermi level are averaged over about 0.1 eV, so beside a steep edge they take in its tail.", "The rest of the states lies in shells that aren't named, such as most elements' outer s, or in no orbital, as between the atoms. Most metals' empty p shells aren't projected on, so their neighbours' counts and shares take in part of that weight.", "The d shell of Y is wide enough to take in part of the neighbours' states, so its weight in the filled states and at the Fermi level can be too high."], "caution": "The crystal's structure or ground state is in some doubt; see the notes after the results.", "values": {"filled_shells": {"Y 4d": {"electrons_per_atom": 2.1, "centre_eV": -1.84, "lower_mark_eV": -6.0, "upper_mark_eV": -0.3}, "Al 3p": {"electrons_per_atom": 2.2, "centre_eV": -3.37, "lower_mark_eV": -8.1, "upper_mark_eV": -0.7}, "Si 3p": {"electrons_per_atom": 3.1, "centre_eV": -2.52, "lower_mark_eV": -4.7, "upper_mark_eV": -1.2}}, "states_at_the_fermi_level_per_eV_per_atom": 0.44, "mean_states_per_eV_per_atom_in_ranges_from_the_fermi_level": {"−1.5 to 0 eV": 0.52, "−0.3 to 0 eV": 0.51, "0 to 0.3 eV": 0.43, "0 to 1.5 eV": 0.52}, "shares_at_the_fermi_level_percent": {"Y 4d": 77, "Si 3p": 8, "Al 3p": 6, "the rest": 9}, "states_at_the_fermi_level_per_eV_per_atom_of_its_element": {"Y 4d": 0.68, "Al 3p": 0.15, "Si 3p": 0.1}}, "structure": {"cell": {"a": 11.509, "b": 4.141, "c": 11.607}, "sites": [["Y", "4c", 0.0574, 0.25, 0.1181], ["Y", "4c", 0.1971, 0.25, 0.8006], ["Y", "4c", 0.376, 0.25, 0.062], ["Al", "4c", 0.1348, 0.25, 0.3675], ["Si", "4c", 0.3107, 0.25, 0.4937], ["Si", "4c", 0.4744, 0.25, 0.8167]], "relaxed_in": "r²SCAN", "starting_structure": "a calculated one from the Alexandria database"}, "ground_state": {"method": "r²SCAN", "program": "our DFT code", "energy_above_hull_meV_per_atom": 64, "magnetic_order": "ferromagnetic", "kind_of_order_is_decided_in_this_method": false}, "notes_on_the_results": {"notes": ["Within 1.5 eV of the Fermi level the density of states, per eV and atom and averaged over about 0.1 eV, is highest (0.66) at −1.05 eV. Within 1.5 eV of the Fermi level it is lowest (0.24) at −1.35 eV.", "The remaining notes are on the crystal's structure and ground state.", "The magnetic order is undecided, since a rougher run with opposed spins, which are slight within the atomic spheres, ended near or below parallel spins and wasn't followed up. DFT often gives a metal weak moments that the real one lacks, so this one's may not be real."]}, "run_times": {"this_property": ["Our DFT code, r²SCAN single point with density of states (24 atoms, 81 k-points, 576-point k-mesh for the density of states, spin-polarised): 3.7 min on 16 vCPUs (Intel Xeon)."]}}